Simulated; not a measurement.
{"subject": "A step of wet etching: the Ge–Ge bond of GeH(GeH₃)₂–GeH₃, attacked in water by ClO⁻, as an oxidant, with 3 further water molecules", "context": "The cluster is a free molecule that stands for one site of germanium, with no lattice to hold it. The etchant is met in alkaline hypochlorite. Clusters and etchants are crossed systematically, so this needn't be a workable etch, and one step's rate isn't a film's etch rate.", "cluster_smiles": "[GeH3][GeH:1]([GeH3])[GeH3:2]", "etchant_smiles": "[O-:3][Cl:4]", "numbered_atoms": "1 is the centre, 2 leaves it, and 3 or an atom like it attacks, and parts from 4. Protons on N, O, S and halogens are free to move, so the names are of the starting forms.", "total_charge": -1, "method": {"search": "A learned potential (OrbMol-v2), with a correction for the solvent that we fitted to DFT, searched at random for the complexes, intermediates and saddles, with protons passing directly or by way of the other molecules. It kept only paths on which the named etchant breaks the named bond, though a water may bind the centre too, and which leave the cluster's other bonds whole. So an attack by another of the molecules, on another bond or on a capping group may be faster. Most of that search ran on a quicker network that we taught to copy the potential, which then refined the lowest. All structures are closed shells, so no path by way of radicals, or of the solid's own electrons and holes, was searched.", "structures_and_vibrations": "B3LYP-D4 in PySCF, in a C-PCM continuum of water with SMD's radii (but at least 2 Å for metals), then converged the lowest candidates, followed each saddle downhill to both its ends by relaxations in short steps, and gave the vibrations, by differences of its forces. Its basis is def2-SVP on H to F, and def2-TZVP on heavier atoms without the main groups' f functions, with diffuse functions on N, chalcogens and halogens. Every structure, vibration and energy here is from DFT or beyond. ", "energies": "Final energies are single points by PySCF, in the def2-TZVPD basis with density fitting, in SMD's continuum of water at 25 °C, with SMD18's radii for Br and I and at least 2 Å for each metal. Elements past Kr have def2's scalar-relativistic core potentials, and there is no other relativity, no spin–orbit coupling and no counterpoise correction. The second continuum is C-PCM, with 1.2 times the van der Waals radii (1.32 Å for H, and at least 2.4 Å for metals) and no surface tensions. The values in a vacuum are on the same structures. There most ions with two or more negative charges don't bind their last electrons, which only the basis holds in. CCSD(T) is a composite estimate of its basis limit in a vacuum, with ωB97M-V's solvation energy added: Hartree–Fock in quadruple zeta, MP2's correlation extrapolated from triple and quadruple zeta (both by PySCF), and Psi4's DLPNO-CCSD(T) less its local MP2 in triple zeta, with its normal cut-offs, but for a tight one on pairs and looser ones on triples. The bases are jun-cc-pV(n+d)Z for H, B to F and Al to Cl, cc-pwCVnZ for the d block, and aug-cc-pwCVnZ less its highest diffuse shell for the heavier p block, with core potentials from Cu on. The d block's outer cores and the heavier p block's d shells are correlated, and other cores are frozen. On 14 small reactions of ours, the local approximation was 0.014 eV (0.6% of their mean size) from canonical CCSD(T) on average, and at most 0.04 eV (3%), and bound every complex a little too weakly.", "charges_and_bond_orders": "Charges, Wiberg's bond orders (both in intrinsic atomic orbitals) and frontier levels are ωB97M-V's in SMD. Atoms are numbered by their lines in that point's own structure, and angles are in degrees.", "free_energies": "A free energy adds to each method's energy the zero-point and thermal terms of a rigid rotor and harmonic oscillator, with Grimme's free-rotor entropy for soft modes, at 1 mol/L. Each state is the lowest arrangement that was found for it, with no symmetry number or entropy of conformers, so values are for one bond. Changes of conformer and of hydrogen bonds, the moves of protons away from an intermediate's centre or within the reactants' and products' complexes, and a metal's uptake of water are all taken to be fast.", "barriers_and_rates": "The barrier is the largest rise in free energy along the path, from the separate reactants, their complex, or any intermediate that is reached before that rise's top. B3LYP-D4, with estimated thermal terms, judges which minima off the path are so reached. But where such a minimum seemed deep enough to raise the barrier, and its way in lay within about 30 kJ/mol of that top, ωB97M-V at 25 °C settles it for all methods. Every method's barrier is along the path that is lowest by ωB97M-V, which needn't be its own lowest. Rates are Eyring's, with no tunnelling or recrossing. The continuum is that of pure water at 25 °C at every temperature, which is a rough stand-in for a hot or concentrated bath, and its own entropy is counted in the energy. Bringing molecules together costs a gas's entropy here, so a barrier from the separate reactants probably grows too fast with temperature, by roughly 15 kJ/mol in 100 K, and these rates give no reliable activation energy."}, "known_errors": "These calculations missed their check against measurements, in every method. On 31 measured rates of molecules in water, ωB97M-V's barriers are 13 kJ/mol (17%) off on average, which is over a hundredfold in rate. It orders 49 of 53 clearly different pairs of molecules' rates rightly, but its differences are about as far off as the measured ones are large. Against 19 etch rates of Si, Ge and their compounds, each taken as one site's barrier, it's 27 kJ/mol (30%) off, and orders only 16 of 21 clear pairs rightly, so it doesn't predict selectivities. Its 22 activation energies are 30 kJ/mol (51%) too low on average. No molecule tested an oxidation, fluoride's attack on Si, or any bond of Si or Ge but Si–O, and nothing tested HfO₂, ZrO₂, a low-k film or any III–V compound but AlN. For bonds of Ge, ωB97M-V rightly makes SiGe slower than Si in TMAH, but with a barrier 40 kJ/mol (46%) too high. That of Ge in H₂O₂ is 57 (83%) too high, which wrongly makes it slower than Si there, though it really etches far faster. The products' complex is the lowest oxidised form that was found, which may lie further steps beyond the last saddle. The search sought only the transfer of the oxidant's O, and not of its Cl, which may be much faster. In our own tests, three new searches in place of the one, with an earlier and less thorough way of following them up, moved 102 barriers by 4 kJ/mol (6%) on average, 13 of them by over 10, and by at most 26. Converging and vibrating the structures again in a triple-zeta basis on every atom moved 21 smaller cases' barriers by 1.2 kJ/mol (1.4%) on average, and by at most 4. The forces leave out the grid's response. Adding it, on a finer grid, moved 34 structures' free energies by 0.3 kJ/mol on average (0.4% of a typical barrier), and by at most 3.", "separate_reactants": {"about": "The zero of every level is the cluster alone at 1 mol/L, and the etchant together with its waters at 1 mol/L, each in the continuum.", "cluster": {"centre": "Ge2", "centre's_charge": 0.02, "centre's_neighbours": [{"atoms": "Ge2–Ge4", "group": "GeH₃, which leaves", "length_ang": 2.438, "bond_order": 0.99, "charge": 0.28}, {"atoms": "Ge2–Ge1", "group": "GeH₃", "length_ang": 2.437, "bond_order": 0.99, "charge": 0.28, "angle_from_the_leaving_atom": 110}, {"atoms": "Ge2–Ge3", "group": "GeH₃", "length_ang": 2.438, "bond_order": 0.99, "charge": 0.28, "angle_from_the_leaving_atom": 110}, {"atoms": "Ge2–H8", "group": "H", "length_ang": 1.548, "bond_order": 0.96, "charge": -0.07, "angle_from_the_leaving_atom": 109}], "highest_filled_eV": -9.278, "lowest_empty_eV": 1.232}, "etchant_with_its_waters": {"molecules": "OCl⁻ + 3 H₂O", "highest_filled_eV": -9.177, "imaginary_modes_counted_as_real_per_cm": ["35i"]}}, "mechanism": "oxidation in one step", "lowest_path_found": [{"point": "the reactants' complex", "molecules": "Ge₄H₁₀ + OCl⁻ + 3 H₂O", "free_energy_at_25_C_kJ_per_mol": {"ωB97M-V": 25.3, "PBE0-D3(BJ)": 25.9, "r²SCAN-D4": 25.7, "LC-ωPBE-D3(BJ)": 25.9, "ωB97M-V in C-PCM": 40.5}, "energy_without_thermal_terms_by_ωB97M-V_kJ_per_mol": -29.4, "centre": "Ge2", "centre's_charge": 0.02, "centre's_neighbours": [{"atoms": "Ge2–Ge4", "group": "GeH₃, which leaves", "length_ang": 2.437, "bond_order": 0.99, "charge": 0.28}, {"atoms": "Ge2–Ge1", "group": "GeH₃", "length_ang": 2.439, "bond_order": 0.99, "charge": 0.28, "angle_from_the_leaving_atom": 110}, {"atoms": "Ge2–Ge3", "group": "GeH₃", "length_ang": 2.438, "bond_order": 0.99, "charge": 0.28, "angle_from_the_leaving_atom": 115}, {"atoms": "Ge2–H13", "group": "H", "length_ang": 1.551, "bond_order": 0.96, "charge": -0.07, "angle_from_the_leaving_atom": 107}], "imaginary_modes_counted_as_real_per_cm": ["22i", "10i"]}, {"point": "saddle 1", "what": "Between the two ends of its descents, Ge2–O5 forms, Ge4–O5 forms, Ge2–Ge4 breaks and O5–Cl6 breaks.", "unstable_mode_per_cm": "410i", "that_mode_mostly_changes": ["O5–Cl6", "Ge2–O5", "Ge4–O5"], "free_energy_at_25_C_kJ_per_mol": {"ωB97M-V": 123.2, "PBE0-D3(BJ)": 110.1, "r²SCAN-D4": 86.9, "LC-ωPBE-D3(BJ)": 150.4, "ωB97M-V in C-PCM": 117.7}, "energy_without_thermal_terms_by_ωB97M-V_kJ_per_mol": 56.3, "centre": "Ge2", "centre's_charge": 0.06, "centre's_neighbours": [{"atoms": "Ge2–Ge4", "group": "GeH₃(O), which leaves", "length_ang": 2.577, "bond_order": 0.72, "charge": 0.45}, {"atoms": "Ge2–Ge1", "group": "GeH₃", "length_ang": 2.441, "bond_order": 0.99, "charge": 0.27, "angle_from_the_leaving_atom": 108}, {"atoms": "Ge2–Ge3", "group": "GeH₃", "length_ang": 2.46, "bond_order": 0.94, "charge": 0.23, "angle_from_the_leaving_atom": 105}, {"atoms": "Ge2–O5", "group": "O(Cl)(Ge)", "length_ang": 2.467, "bond_order": 0.2, "charge": -0.67, "hydrogen_bonds_accepted": 1, "angle_from_the_leaving_atom": 49}, {"atoms": "Ge2–H13", "group": "H", "length_ang": 1.548, "bond_order": 0.95, "charge": -0.07, "angle_from_the_leaving_atom": 123}], "other_changing_bonds": [{"atoms": "Ge4–O5", "length_ang": 2.074, "bond_order": 0.35}, {"atoms": "O5–Cl6", "length_ang": 1.914, "bond_order": 0.78}]}, {"point": "the products' complex", "molecules": "Ge₄H₁₀O + Cl⁻ + 3 H₂O", "free_energy_at_25_C_kJ_per_mol": {"ωB97M-V": -293.2, "PBE0-D3(BJ)": -275.8, "r²SCAN-D4": -284.2, "LC-ωPBE-D3(BJ)": -289.3, "ωB97M-V in C-PCM": -291.2}, "energy_without_thermal_terms_by_ωB97M-V_kJ_per_mol": -367.8, "centre": "Ge2", "centre's_charge": 0.54, "centre's_neighbours": [{"atoms": "Ge2–Ge4", "group": "GeH₃(O), which leaves", "length_ang": 3.249, "bond_order": 0, "charge": 0.8}, {"atoms": "Ge2–Ge1", "group": "GeH₃", "length_ang": 2.446, "bond_order": 0.96, "charge": 0.25}, {"atoms": "Ge2–Ge3", "group": "GeH₃", "length_ang": 2.441, "bond_order": 0.97, "charge": 0.28}, {"atoms": "Ge2–O5", "group": "O(Ge)", "length_ang": 1.845, "bond_order": 0.71, "charge": -0.88, "hydrogen_bonds_accepted": 2}, {"atoms": "Ge2–H13", "group": "H", "length_ang": 1.549, "bond_order": 0.93, "charge": -0.09}]}], "barrier": {"at_25_C_kJ_per_mol": {"ωB97M-V": 123.2, "PBE0-D3(BJ)": 110.1, "r²SCAN-D4": 86.9, "LC-ωPBE-D3(BJ)": 150.4, "ωB97M-V in C-PCM": 117.7}, "range_over_the_methods_kJ_per_mol": 63.5, "that_range_as_percent_of_ωB97M-V's_barrier": 52, "by_ωB97M-V_it_runs": "from the separate reactants to saddle 1", "its_parts_by_ωB97M-V_kJ_per_mol": {"energy_in_a_vacuum": -9.8, "the_continuum": 66.1, "zero_point_energy": 7.1, "thermal_enthalpy": -1.1, "minus_T_times_entropy": 60.8}, "the_same_rise_by_the_structures'_B3LYP-D4_kJ_per_mol": 109.4}, "rates": [{"celsius": 25, "barrier_by_ωB97M-V_kJ_per_mol": 123.2, "log10_of_the_rate_per_second_with_1_mol_per_L_of_etchant": {"ωB97M-V": -8.8, "PBE0-D3(BJ)": -6.5, "r²SCAN-D4": -2.4, "LC-ωPBE-D3(BJ)": -13.6, "ωB97M-V in C-PCM": -7.8}, "log10_of_the_dilute_rate_constant_from_the_separate_reactants_by_ωB97M-V_L_per_mol_s": -8.8}, {"celsius": 80, "barrier_by_ωB97M-V_kJ_per_mol": 134.0, "log10_of_the_rate_per_second_with_1_mol_per_L_of_etchant": {"ωB97M-V": -7.0, "PBE0-D3(BJ)": -5.0, "r²SCAN-D4": -1.6, "LC-ωPBE-D3(BJ)": -11.0, "ωB97M-V in C-PCM": -6.2}}], "net_reaction": {"about": "That bond's reaction with the neutral reagent, between separate molecules in the continuum with no explicit water, each at 1 mol/L but for water, which is pure. The path's own products may differ from these, as by taking up water. Against eight measured equilibria, ωB97M-V's net reactions are 28 kJ/mol (109%) too favourable for the four in which HF replaces a borate's OH, and 6 (47%) off on average for the rest.", "smiles": "OCl + [GeH3][GeH]([GeH3])[GeH3] >> Cl + [GeH3][O][GeH]([GeH3])[GeH3]", "free_energy_at_25_C_kJ_per_mol": {"ωB97M-V": -250.5, "PBE0-D3(BJ)": -235.7, "r²SCAN-D4": -247.3, "LC-ωPBE-D3(BJ)": -252.5, "CCSD(T)": -250.3, "ωB97M-V in C-PCM": -246.4}, "energy_without_thermal_terms_by_ωB97M-V_kJ_per_mol": -253.6}, "starts_in_the_search": 8247, "series": ["Ge–GeH₃, with H or GeH₃ on the centre, in which what changes is the number of GeH₃ groups on the centre", "GeH–GeH₃, with SiH₃ or GeH₃ on the centre, in which what changes is the number of GeH₃ groups on the centre", "MH with three M′H₃ groups, one of which leaves, in which what changes is the elements M and M′", "GeH(GeH₃)₂–GeH₃ with each etchant"], "structures_ang": {"the separate cluster": ["Ge -1.952 -0.707 1.010", "Ge -0.328 0.468 -0.377", "Ge 1.312 1.591 1.034", "Ge 0.790 -1.099 -1.873", "H -2.678 0.264 1.966", "H -1.239 -1.776 1.866", "H -3.017 -1.417 0.147", "H -1.069 1.530 -1.226", "H 0.633 2.601 1.985", "H 2.067 0.556 1.895", "H 2.350 2.356 0.183", "H 1.827 -0.380 -2.762", "H 1.528 -2.177 -1.052", "H -0.224 -1.810 -2.795"], "the reactants' complex": ["Ge 3.138 -1.674 -0.372", "Ge 1.261 -1.274 1.133", "Ge -0.824 -1.994 0.096", "Ge 1.289 1.034 1.916", "O -1.480 1.804 -0.727", "Cl -1.606 3.499 -0.820", "O -3.278 0.703 -2.358", "O 0.665 1.128 -2.163", "O -2.664 1.056 1.534", "H 4.481 -1.336 0.312", "H 3.183 -3.154 -0.812", "H 3.026 -0.807 -1.644", "H 1.479 -2.176 2.376", "H -0.639 -3.420 -0.470", "H -1.971 -2.040 1.126", "H -1.243 -1.075 -1.065", "H 2.558 1.264 2.769", "H 0.068 1.354 2.806", "H 1.317 2.035 0.747", "H -2.607 1.132 -1.751", "H -3.075 -0.242 -2.299", "H 1.190 0.524 -1.617", "H -0.121 1.370 -1.595", "H -2.195 1.341 0.697", "H -1.952 0.947 2.182"], "saddle 1": ["Ge 1.373 3.086 0.837", "Ge 0.405 1.078 -0.157", "Ge 2.165 0.037 -1.524", "Ge -0.053 -0.619 1.727", "O -1.460 0.879 1.446", "Cl -2.920 1.339 2.594", "O 0.527 -3.383 -0.679", "O -1.292 -1.743 -1.979", "O -3.026 -0.274 -0.450", "H 0.298 3.934 1.555", "H 2.065 3.993 -0.208", "H 2.440 2.706 1.890", "H -0.672 1.519 -1.178", "H 1.591 -0.868 -2.638", "H 3.034 1.113 -2.222", "H 3.115 -0.830 -0.667", "H 0.287 -0.149 3.163", "H -1.139 -1.720 1.728", "H 1.242 -1.480 1.365", "H -0.134 -2.784 -1.101", "H 0.912 -2.845 0.033", "H -1.913 -1.216 -1.414", "H -0.728 -1.080 -2.406", "H -2.475 0.158 0.260", "H -3.643 -0.851 0.024"], "the products' complex": ["Ge -1.602 2.280 0.948", "Ge -1.585 -0.082 0.312", "Ge -0.667 -1.633 1.958", "Ge -0.798 0.505 -2.785", "O -0.469 -0.233 -1.149", "Cl 3.632 -2.261 -0.527", "O 0.622 -2.781 -1.386", "O 1.832 1.329 2.282", "O 2.075 0.452 -0.310", "H -2.706 3.052 0.196", "H -1.854 2.415 2.463", "H -0.240 2.918 0.613", "H -2.976 -0.533 -0.199", "H 0.866 -1.675 1.861", "H -1.072 -1.166 3.371", "H -1.227 -3.051 1.727", "H 0.432 0.132 -3.622", "H -2.096 -0.123 -3.320", "H -0.941 2.022 -2.581", "H 1.560 -2.649 -1.121", "H 0.220 -1.888 -1.302", "H 1.915 1.005 1.350", "H 1.317 2.145 2.205", "H 2.590 -0.388 -0.360", "H 1.173 0.207 -0.625"]}, "run_times": ["search by a learned potential (OrbMol-v2) plus a model of solvation (25 atoms): 593 s on 32 vCPUs (AMD EPYC).", "convergence of saddles, with the descents to their ends, by B3LYP-D4 in C-PCM water, in PySCF (25 atoms): 1,177 s on 16 vCPUs (AMD EPYC).", "relaxation of the lowest candidates by B3LYP-D4 in C-PCM water, in PySCF, 2 runs (25 atoms): 626 to 747 s each on 16 vCPUs (AMD EPYC, Intel Xeon).", "vibrations by B3LYP-D4 in C-PCM water, in PySCF, 3 runs (25 atoms): 611 to 853 s each on 32 vCPUs (AMD EPYC).", "search by a learned potential (OrbMol-v2) plus a model of solvation, 3 runs (11 to 15 atoms): 23 to 164 s each on 16 vCPUs (AMD EPYC).", "relaxation of the lowest candidates by B3LYP-D4 in C-PCM water, in PySCF, 2 runs (14 to 15 atoms): 34 to 192 s each on 8 vCPUs (AMD EPYC, Intel Xeon).", "vibrations by B3LYP-D4 in C-PCM water, in PySCF, 2 runs (14 to 15 atoms): 192 to 235 s each on 16 vCPUs (AMD EPYC, Intel Xeon).", "relaxation of the lowest candidates by B3LYP-D4 in C-PCM water, in PySCF, 3 runs (2 to 11 atoms): 16 to 142 s each on 4 vCPUs (AMD EPYC, Intel Xeon).", "vibrations by B3LYP-D4 in C-PCM water, in PySCF, 3 runs (2 to 11 atoms): 7 to 135 s each on 4 vCPUs (AMD EPYC).", "search by a learned potential (OrbMol-v2) plus a model of solvation, 2 runs (2 to 3 atoms): 9 to 51 s each on 4 vCPUs (AMD EPYC).", "def2-TZVPD single points in PySCF, in four functionals in SMD water, and in ωB97M-V also in C-PCM and a vacuum, 3 runs (25 atoms): 542 to 915 s each on 8 vCPUs (AMD EPYC).", "def2-TZVPD single points in PySCF, in four functionals in SMD water, and in ωB97M-V also in C-PCM and a vacuum, 5 runs (2 to 15 atoms): 9 to 281 s each on 4 vCPUs (AMD EPYC)."]}